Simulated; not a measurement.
{"fragment": "CH2NCH2", "formula": "C2H4N", "face": "NiSi₂(111)", "about": "Part of a network of reactions for the thermal atomic layer deposition of NiSi2 on itself. The slab was cut from the crystal at rev-vdW-DF2's lattice (a = 5.437 Å), and is 10.9 Å thick, with its lowest 50% of atoms held and Si outermost. In rev-vdW-DF2 it had the lowest surface energy of 18 endings of 9 low-index faces that aren't polar, each in its smallest cell, at chemical potentials midway between those of the film's equilibria with its two neighbouring solids. In rev-vdW-DF2's tests of this slab with Cl, CO and an adatom, a finer k-mesh than the energies' moved an energy of adsorption by up to 0.02 eV (2.5%), a wider cell (where the site was the same) by 0.009 eV (1.1%), and more held layers by 0.01 eV (1.2%), where the percentages are of those energies' mean size.", "method": "Plane-wave PAW DFT. rev-vdW-DF2 made the structures and vibrations, from starts that learned potentials proposed, and r²SCAN+rVV10, optB88-vdW and RPBE are single points on those structures. optB88-vdW is close kin to rev-vdW-DF2, so their agreement shows little, and RPBE has no dispersion, so it binds large fragments too weakly. A star marks what is adsorbed. Each fragment is alone in its cell on a clean face, where a film that grows is crowded and rough. Energies are electronic, with no zero-point energy unless they say so. The slab is Ni36Si72, with its lowest 54 atoms held, in a cell of 1.15 nm² by 27.5 Å, with a dipole correction. Its k-mesh is 2×2 shifted for structures and 3×3 shifted for energies, which are extrapolated from a Gaussian smearing of 0.2 eV. Each energy had a search for lower electronic states. rev-vdW-DF2's also tested for a magnet, and the other methods have spin only where it found one. Free molecules and solids were relaxed in rev-vdW-DF2 too, in cells and meshes of their own, and each method has one cutoff for them and the slab. Atoms count as bonded within 1.22 times the sum of their covalent radii plus 0.1 Å, and hollows of different stacking aren't told apart. Wavenumbers are with the slab held still, so by the reduced mass the stretch of a bond to one of its atoms is too low, by up to about half where that atom is much the lighter.", "search": "The learned potential PET-MAD relaxed 112 starts, which were made by docking it at random sites. It then tried 64 changes to the lowest. Another learned potential relaxed 144 more starts. DFT relaxed 3 of the proposed structures.", "known_errors": ["Against 9 binding energies of H, O and small molecules on Ru, Rh and Ir, derived from measurements, the mean absolute error was 0.33 eV (29% of the mean size) in rev-vdW-DF2, 0.49 (43%) in r²SCAN+rVV10, 0.33 (29%) in optB88-vdW and 0.29 (25%) in RPBE. In rev-vdW-DF2, all of them were too strong. RPBE's error is mostly that of NH₃ and two alkanes, which it binds too weakly or not at all. In rev-vdW-DF2, 7 differences between them of over 0.2 eV (0.61 on average) were 25% off, and 100% had the right sign. So rev-vdW-DF2 missed our pass mark (0.2 eV and 25%, with differences under 50% off and 85% right in sign). Trends between faces are barely tested. No measured case had a halogen, a precursor or a large ligand, or was on Mo or a compound.", "A random 75 early fragments were searched again, about three times as hard and from another seed. In rev-vdW-DF2 that found a state over 0.1 eV lower (3% of a mean formation energy) in 6 of them, by at most 0.8 eV. The larger ones among them had had about 50 to 65 starts on PET-MAD, where later ones have 112."], "first_starts_that_became_something_else_on_PET-MAD": {"cyclo[CH2CH2N]*": 1}, "formation_energy_eV": {"reaction": "2 CH4(g) + NH3(g) → CH2NCH2* + 3.5 H2(g)", "rev-vdW-DF2": 2.21, "r²SCAN+rVV10": 2.41, "optB88-vdW": 2.16, "RPBE": 3.37, "range": "1.21 eV, 48% of their mean size (0.25 eV without RPBE)", "signs": "agree"}, "in_rev-vdW-DF2": {"bonded": "C to 1 Si (×2); N to 1 Ni and 1 Si", "bonds_to_the_slab_Å": {"C1–Si(s)": [1.97], "N4–Si(s)": [1.88], "N4–Ni(s)": [2.13], "C5–Si(s)": [1.97]}, "own_bonds_Å": {"C1–H2": 1.1, "C1–H3": 1.1, "C1–N4": 1.48, "N4–C5": 1.48, "C5–H6": 1.1, "C5–H7": 1.1}, "bader_charge_e": -1.67, "bader_charges_e": {"C1": -0.27, "H2": 0.04, "H3": 0.03, "N4": -1.27, "C5": -0.27, "H6": 0.03, "H7": 0.04}, "work_function_eV": {"clean": 4.74, "with_it": 4.24}, "d_band_centre_of_the_bonded_atoms_when_clean_eV": -2.67, "largest_move_of_a_slab_atom_Å": 0.24, "poses_and_their_eV_above_it_on_the_structures_mesh": [["C to 1 Si (×2); N to 1 Ni and 1 Si", 0.0], ["C to 1 Si (×2); N to 1 Si", 0.07]], "structure_Å": "C1 0.00 0.00 1.55; H2 0.75 0.76 1.81; H3 -0.18 -0.63 2.44; N4 -1.25 0.65 1.10; C5 -2.50 0.00 1.55; H6 -2.32 -0.63 2.44; H7 -3.26 0.76 1.81; Si(s) 0.69 -0.95 -0.04; Ni(s) -1.25 0.14 -0.96; Si(s) -1.25 2.25 0.11; Si(s) -3.19 -0.95 -0.04"}, "run_times": ["a search for a fragment's poses with the learned potential PET-MAD (115 atoms): 649 s on 16 vCPUs (Intel Xeon).", "relaxations with a learned potential, and not DFT (115 atoms): 17 s on one shared H100.", "rev-vdW-DF2 relaxation of a slab, 4 runs (108 to 115 atoms): 33 to 99 s each on 16 vCPUs (AMD EPYC).", "rev-vdW-DF2 single point on a slab, with a search for lower electronic states, 4 runs (108 to 115 atoms): 26 to 546 s each on 16 vCPUs (AMD EPYC).", "r²SCAN+rVV10 single point on a slab, with a search for lower electronic states, 2 runs (108 to 115 atoms): 128 to 283 s each on 16 vCPUs (AMD EPYC).", "optB88-vdW single point on a slab, with a search for lower electronic states, 2 runs (108 to 115 atoms): 47 to 91 s each on 16 vCPUs (AMD EPYC).", "RPBE single point on a slab, with a search for lower electronic states, 2 runs (108 to 115 atoms): 35 to 45 s each on 16 vCPUs (AMD EPYC).", "rev-vdW-DF2 force constants of an adsorbate by finite differences in the DFT code, 2 runs (115 atoms): 432 to 515 s each on 16 vCPUs (AMD EPYC)."]}